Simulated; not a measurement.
{"formula": "Mn2FeCuN", "space_group": "P4/mmm", "property": "magnetic ground state among collinear orders", "method": {"name": "r²SCAN", "program": "dft", "known_error": "On metals of V to Ni other than oxides and halides in our tests, it told rightly whether a magnet has a net moment or is an antiferromagnet in 82 of 96, made strong magnets' net moments 14% too large on average, and gave moments to 13 of 22 that have no magnetic order. Its competing phases and elements may have used any of our builds. Put on one zero, their energies agreed within 0.13 meV per atom in nine of ten, but about one magnetic run in fifty ended in another state."}, "notes": ["The moments are spins alone, and a site's is that within a sphere whose radius is about 0.4 of its atom's shortest bond.", "Moments that are too large can reverse the polarisation's sign, as they do in iron.", "In our tests r²SCAN made most magnetic metals' net moments too large, a few by over half. A weak moment can be several times too large, and even a large one may not be real.", "r²SCAN's large moments on Mn made several metals' volumes over 5% too large in our tests.", "r²SCAN puts the magnetic metals Cr, Fe and Co too low in energy beside many of their compounds, so this crystal's energy above the hull may be too high."], "caution": "Some of these results are doubtful; see the notes after them.", "values": {"magnetic_order": "ferromagnetic", "kind_of_order_is_decided_in_this_method": false, "net_moment_μB_per_formula_unit": 9.64, "magnetisation_T": 1.93, "site_moments_μB": {"Mn": 3.15, "Fe": 2.44, "Cu": 0.07}, "spin_polarisation_at_fermi_level_percent": -43, "list_of_orders": [{"order": "parallel spins", "energy_meV_per_magnetic_atom": 0}, {"order": "spins opposed in 1/4 of the Fe–Mn pairs at 2.72 Å, half of the Fe–Fe pairs at 3.74 Å and half of the bridged Mn–Mn pairs at 3.95 Å", "energy_meV_per_magnetic_atom": 16.9}, {"order": "spins opposed in 1/4 of the Fe–Mn pairs at 2.72 Å, none of the Fe–Fe pairs at 3.74 Å and half of the bridged Mn–Mn pairs at 3.95 Å", "energy_meV_per_magnetic_atom": 46}, {"order": "Fe opposed to Mn (spins opposed in all of the Fe–Mn pairs at 2.72 Å, none of the Fe–Fe pairs at 3.74 Å and none of the bridged Mn–Mn pairs at 3.95 Å)", "energy_meV_per_magnetic_atom": 52}, {"order": "spins opposed in half of the Fe–Mn pairs at 2.72 Å, all of the Fe–Fe pairs at 3.74 Å and all of the bridged Mn–Mn pairs at 3.95 Å", "energy_meV_per_magnetic_atom": 85}]}, "structure": {"cell": {"a": 3.951, "c": 3.739}, "sites": [["Mn", "2e", 0, 0.5, 0.5], ["Fe", "1a", 0, 0, 0], ["Cu", "1c", 0.5, 0.5, 0], ["N", "1b", 0, 0, 0.5]], "relaxed_in": "r²SCAN", "starting_structure": "a calculated one from the Alexandria database"}, "ground_state": {"method": "r²SCAN", "program": "dft", "energy_above_hull_meV_per_atom": 102}, "notes_on_the_results": {"notes": ["By their coarse meshes of k-points, the list's energies can be several meV off.", "The polarisation is averaged over about 0.1 eV, and is negative since it favours the minority spin.", "The magnetic order is undecided, since the lowest states are too close to rank with confidence. One of them has opposed spins and no net moment, and the values are for another. The pairs that N bridges at over 140° are Fe–N–Fe at 3.74 Å (180°); and Mn–N–Mn at 3.95 Å (180°).", "This is the lowest state found from ten collinear starts. The list's distances and energies, per Mn or Fe atom, are from rougher runs with fewer k-points, on the structure relaxed from parallel spins. With the two compared states relaxed and with the full k-points, the best other state lies 3.7 meV per Mn or Fe atom higher. The best other state turns over less often than the simplest orders do, as with two layers up and two down, or unevenly, as with one spin in four. Against parallel spins, the lowest of the simplest lies at +32 meV per Mn or Fe atom with the full k-points. The list leaves out further states, from +50 up."]}}